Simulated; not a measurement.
{"series": "Scattering at the faces of NiAl (CsCl type), with half of a further layer, as a strip between two straight steps", "what_changes": "the face", "about": "These values are gathered from the members' own records, and the series may have further members that aren't given here. A pair of members is compared in the methods that have both. The methods disagree on it if two put it in opposite orders, each by more than any stated margin, and it's otherwise too close to tell if one is within that margin. Signs are counted likewise. A percentage is null where the mean size is within the margin. Agreement between methods doesn't show that they're right.", "quantities": [{"quantity": "drift_lost", "methods_and_checks": ["Plane-wave PAW DFT in the DFT code gave the probabilities with which the face reflects each Bloch state at the Fermi level of a half-infinite crystal into each other one. Boltzmann's equation then gave what that costs a current along the face, with the crystal's own band velocities and one mean free path for all states. Nothing is fitted. Structures were relaxed in r²SCAN (with rVV10 under a sheet), in cells about 1 nm wide, but for steps and ordered layers. A learned potential first relaxed any defects and roughness, and annealed or melted any cover that was laid at random, which may have ordered. All methods share those structures. Faces and their endings were chosen by their geometry, and not by their energies. drift_lost is 0 for a face that keeps every electron's velocity along it, and 1 for a diffuse one, and it passes 1 where electrons are turned back. One minus it is the specularity that gives a thick film the same resistivity under Fuchs' boundary condition on this crystal's own Fermi surface. That isn't the one that the free-electron formula would fit, nor the share that keeps its wavevector. The added resistivity times the thickness is for one such face on a film that is much thicker than the mean free path, and doesn't depend on that path. Both are means over the current's directions in the face, unless one is named. A point defect's cross-section is the rise in drift_lost over the flat bare face's, times the area for each defect. The atoms are frozen. Left out are roughness on scales beyond the cell, any conduction by surface states or by a covering layer itself, collisions while an electron lingers at the face, and a thin film's own quantised bands. This method missed its lab check. The main method differed from 14 measured rises in resistivity of thin single-crystal films, of 6 elemental metals, by a factor of 1.8 on average (all too low), with a guessed roughness or cover and the other face diffuse. In the one magnet it was over fourfold too low. It differed from 12 measured effects of covering or roughening a face by a factor of 2.0 on average, and on differences between one metal's covers did hardly better than predicting none. Nearly all of those measurements are from one laboratory. No compound has a firm check. Earlier calculations of scattering at faces missed too. For adsorbates in eight small cells, a cutoff of 570 eV, a thicker slab and a denser self-consistent mesh each moved drift_lost by at most 1.5%, four times the summed k-points by at most 3% (but one bare face's by 7%), and a deeper and finer relaxation by at most 6%. Cells 1.5 times as wide moved it by at most 3% for four rough faces and by +13% for an oxidised one, and raised four lone adsorbates' cross-sections by 0 to 23%. A smearing of 0.2 eV can itself change a face's reflections. Quantum wave packets, in tight-binding models fitted to DFT, were run on wide unrelaxed films 4 to 10 nm thick, with a lifetime of 15 fs. Their rise over the bulk's resistivity was the following multiple of this model's for the same finite film: 1.07 to 1.4 for rough Cu(111) and Cu(100), 1.4 to 1.6 for rough Rh(111), 1.6 to 2.4 for rough Mo(100), 0.8 to 0.9 for flat Cu(111), 1.2 to 1.3 for flat Rh(111), and 1.6 to 1.9 for flat Mo(100). On flat Cu(100) they gave a rise of 2 to 4%, where this model gives under 0.5%."], "members": [{"member": "NiAl(100), ending in Al", "note": "A whole layer of the conductor is 2.86 Å thick. Its steps are about 14.3 Å apart.", "r²SCAN": 0.512, "PBEsol": 0.512, "LAK": 0.508}, {"member": "NiAl(110)", "note": "A whole layer of the conductor is 2.02 Å thick. Its steps are about 12.1 Å apart.", "r²SCAN": 0.578, "PBEsol": 0.555, "LAK": 0.599}, {"member": "NiAl(111), ending in Al", "note": "A whole layer of the conductor is 1.65 Å thick. Its steps are about 14.0 Å apart.", "r²SCAN": 0.787, "PBEsol": 0.769, "LAK": 0.807}], "agreement": {"margin": 0.02, "all methods": {"on_each_member's_sign": {"agree": 3, "disagree": 0}, "on_each_pair's_order": {"agree": 3, "disagree": 0}}, "PBEsol against r²SCAN": {"on_each_member's_sign": {"agree": 3, "disagree": 0}, "on_each_pair's_order": {"agree": 3, "disagree": 0}, "mean_difference": -0.0137, "mean_absolute_difference_as_percent_of_the_mean_size": 2.2, "mean_absolute_difference_in_changes_between_members_as_percent_of_their_mean_size": 8.4}, "LAK against r²SCAN": {"on_each_member's_sign": {"agree": 3, "disagree": 0}, "on_each_pair's_order": {"agree": 3, "disagree": 0}, "mean_difference": 0.0123, "mean_absolute_difference_as_percent_of_the_mean_size": 2.4, "mean_absolute_difference_in_changes_between_members_as_percent_of_their_mean_size": 9.1}}}, {"quantity": "one face's added resistivity times the film's thickness, in µΩ cm nm", "methods_and_checks": ["Plane-wave PAW DFT in the DFT code gave the probabilities with which the face reflects each Bloch state at the Fermi level of a half-infinite crystal into each other one. Boltzmann's equation then gave what that costs a current along the face, with the crystal's own band velocities and one mean free path for all states. Nothing is fitted. Structures were relaxed in r²SCAN (with rVV10 under a sheet), in cells about 1 nm wide, but for steps and ordered layers. A learned potential first relaxed any defects and roughness, and annealed or melted any cover that was laid at random, which may have ordered. All methods share those structures. Faces and their endings were chosen by their geometry, and not by their energies. drift_lost is 0 for a face that keeps every electron's velocity along it, and 1 for a diffuse one, and it passes 1 where electrons are turned back. One minus it is the specularity that gives a thick film the same resistivity under Fuchs' boundary condition on this crystal's own Fermi surface. That isn't the one that the free-electron formula would fit, nor the share that keeps its wavevector. The added resistivity times the thickness is for one such face on a film that is much thicker than the mean free path, and doesn't depend on that path. Both are means over the current's directions in the face, unless one is named. A point defect's cross-section is the rise in drift_lost over the flat bare face's, times the area for each defect. The atoms are frozen. Left out are roughness on scales beyond the cell, any conduction by surface states or by a covering layer itself, collisions while an electron lingers at the face, and a thin film's own quantised bands. This method missed its lab check. The main method differed from 14 measured rises in resistivity of thin single-crystal films, of 6 elemental metals, by a factor of 1.8 on average (all too low), with a guessed roughness or cover and the other face diffuse. In the one magnet it was over fourfold too low. It differed from 12 measured effects of covering or roughening a face by a factor of 2.0 on average, and on differences between one metal's covers did hardly better than predicting none. Nearly all of those measurements are from one laboratory. No compound has a firm check. Earlier calculations of scattering at faces missed too. For adsorbates in eight small cells, a cutoff of 570 eV, a thicker slab and a denser self-consistent mesh each moved drift_lost by at most 1.5%, four times the summed k-points by at most 3% (but one bare face's by 7%), and a deeper and finer relaxation by at most 6%. Cells 1.5 times as wide moved it by at most 3% for four rough faces and by +13% for an oxidised one, and raised four lone adsorbates' cross-sections by 0 to 23%. A smearing of 0.2 eV can itself change a face's reflections. Quantum wave packets, in tight-binding models fitted to DFT, were run on wide unrelaxed films 4 to 10 nm thick, with a lifetime of 15 fs. Their rise over the bulk's resistivity was the following multiple of this model's for the same finite film: 1.07 to 1.4 for rough Cu(111) and Cu(100), 1.4 to 1.6 for rough Rh(111), 1.6 to 2.4 for rough Mo(100), 0.8 to 0.9 for flat Cu(111), 1.2 to 1.3 for flat Rh(111), and 1.6 to 1.9 for flat Mo(100). On flat Cu(100) they gave a rise of 2 to 4%, where this model gives under 0.5%."], "members": [{"member": "NiAl(100), ending in Al", "note": "A whole layer of the conductor is 2.86 Å thick. Its steps are about 14.3 Å apart.", "r²SCAN": 5.82, "PBEsol": 5.87, "LAK": 5.73}, {"member": "NiAl(110)", "note": "A whole layer of the conductor is 2.02 Å thick. Its steps are about 12.1 Å apart.", "r²SCAN": 8.0, "PBEsol": 7.64, "LAK": 8.33}, {"member": "NiAl(111), ending in Al", "note": "A whole layer of the conductor is 1.65 Å thick. Its steps are about 14.0 Å apart.", "r²SCAN": 12.43, "PBEsol": 12.03, "LAK": 12.8}], "agreement": {"margin": 0.3, "all methods": {"on_each_member's_sign": {"agree": 3, "disagree": 0}, "on_each_pair's_order": {"agree": 3, "disagree": 0}}, "PBEsol against r²SCAN": {"on_each_member's_sign": {"agree": 3, "disagree": 0}, "on_each_pair's_order": {"agree": 3, "disagree": 0}, "mean_difference": -0.237, "mean_absolute_difference_as_percent_of_the_mean_size": 3.1, "mean_absolute_difference_in_changes_between_members_as_percent_of_their_mean_size": 6.8}, "LAK against r²SCAN": {"on_each_member's_sign": {"agree": 3, "disagree": 0}, "on_each_pair's_order": {"agree": 3, "disagree": 0}, "mean_difference": 0.203, "mean_absolute_difference_as_percent_of_the_mean_size": 3.0, "mean_absolute_difference_in_changes_between_members_as_percent_of_their_mean_size": 7.0}}}]}